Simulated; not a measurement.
{"formula": "La2Sc2As2O", "space_group": "I4/mmm", "property": "electric field gradients and quadrupole couplings", "method": {"name": "r²SCAN", "program": "dft", "known_error": "In our tests on 74 crystals, 83 quadrupole couplings of various elements lay typically 10% from the measured ones, and within 25% four times in five, though small ones can be far off."}, "notes": ["The gradients are for atoms at rest. Vzz is the tensor's principal value of largest size. A coupling is the size of eQVzz/h, for the isotope's tabulated quadrupole moment Q (Stone, IAEA, INDC(NDS)-0833, 2021)."], "caution": "Some of these results are doubtful; see the notes after them.", "structure": {"cell": {"a": 4.295, "c": 16.099}, "sites": [["La", "4e", 0, 0, 0.1745], ["Sc", "4c", 0, 0.5, 0], ["As", "4e", 0, 0, 0.3779], ["O", "2a", 0, 0, 0]], "relaxed_in": "r²SCAN", "starting_structure": "a guess, made by putting other elements into another crystal's structure, and relaxing or resizing it with learned potentials"}, "values": {"sites": {"La": {"Vzz_1e21_V_per_m2": 4.51, "asymmetry": 0.0, "isotope": "139La", "quadrupole_coupling_size_MHz": 22.5, "highest_NQR_line_MHz": 4.81}, "Sc": {"Vzz_1e21_V_per_m2": -4.11, "asymmetry": 0.2, "isotope": "45Sc", "quadrupole_coupling_size_MHz": 21.9, "highest_NQR_line_MHz": 4.67}, "As": {"Vzz_1e21_V_per_m2": 1.0, "asymmetry": 0.0, "Vzz_axis": "along c", "isotope": "75As", "quadrupole_coupling_size_MHz": 7.55, "highest_NQR_line_MHz": 3.77}, "O": {"Vzz_1e21_V_per_m2": 1.85, "asymmetry": 0.0, "isotope": "17O", "quadrupole_coupling_size_MHz": 1.15, "highest_NQR_line_MHz": 0.344}}}, "ground_state": {"method": "r²SCAN", "program": "dft", "energy_above_hull_meV_per_atom": 31, "magnetic_order": "none"}, "notes_on_the_results": {"notes": ["By Löwdin's projections, As's p orbital along the axis of Vzz holds 1.34 electrons, and the two across it 1.32 each on average. These counts move charge from anions to cations, so they compare only between sites with like neighbours, and to about 0.03 electron. In our tests an imbalance of under 0.2 electron followed the gradient poorly.", "At La, Sc and O, a coarser mesh of k-points may change the gradient by up to a quarter, or by 0.04 × 10²¹ V/m² where it is small."]}, "run_times": {"this_property": ["r²SCAN single point with electric field gradients (7 atoms, 2,700 k-points): 11 s on 16 vCPUs (AMD EPYC).", "r²SCAN single point with electric field gradients (7 atoms, 1,600 k-points): 21 s on 4 vCPUs (AMD EPYC).", "r²SCAN single point (7 atoms, 576 k-points): 14 s on 4 vCPUs (AMD EPYC).", "Together these used 5.3 vCPU-minutes."]}}